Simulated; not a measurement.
{"formula": "KAlAs2O7", "space_group": "P-1", "property": "refractive index and optical absorption", "method": {"name": "r²SCAN by independent particles, moved to HSE06's gap, without excitons, local fields, phonons or spin–orbit coupling", "program": "dft", "known_error": "In our tests on 54 crystals with direct gaps over 1.2 eV, it missed the refractive index measured below the gap by 3% on average, while Abbe numbers were about a quarter too high, and absorption near the edge was often only half the measured."}, "notes": ["The remaining notes are on the crystal's structure and ground state.", "The gap in r²SCAN is typically 20 to 30% too narrow, by our tests."], "structure": {"cell": {"a": 6.21, "b": 6.3, "c": 8.142, "alpha": 96.43, "beta": 104.74, "gamma": 102.87}, "sites": [["K", "1a", 0, 0, 0], ["K", "1b", 0, 0, 0.5], ["Al", "2i", 0.3763, 0.692, 0.2259], ["As", "2i", 0.173, 0.4678, 0.8109], ["As", "2i", 0.4872, 0.2459, 0.3357], ["O", "2i", 0.0955, 0.6909, 0.2775], ["O", "2i", 0.2153, 0.6503, 0.9865], ["O", "2i", 0.2235, 0.6282, 0.6512], ["O", "2i", 0.3191, 0.3825, 0.2198], ["O", "2i", 0.3371, 0.2898, 0.8212], ["O", "2i", 0.4216, 0.9947, 0.2203], ["O", "2i", 0.4564, 0.2468, 0.5328]], "relaxed_in": "r²SCAN", "starting_structure": "a measured one from the Crystallography Open Database"}, "values": {"refractive_index_at_long_wavelengths": 1.67, "electronic_permittivity": 2.79, "refractive_index_at_589_nm": 1.69, "refractive_index_at_589_nm_by_polarisation": {"at 51° from b": 1.67, "at 41° from a": 1.68, "at 49° from b": 1.71}, "birefringence_at_long_wavelengths": 0.033, "birefringence_at_589_nm": 0.035, "abbe_number": 55, "onset_of_direct_absorption_at_1_per_μm_eV": 5.97, "onset_above_band_gap_eV": 0.52, "onset_of_direct_absorption_at_10_per_μm_eV": 6.63, "direct_absorption_at_589_nm_per_μm": 0, "efficiency_of_an_ideal_solar_cell_0.5_μm_thick_by_direct_absorption_percent": 0.0}, "ground_state": {"method": "r²SCAN", "program": "dft", "energy_above_hull_meV_per_atom": 0, "magnetic_order": "none"}, "notes_on_the_results": {"notes": ["Every transition is moved up by 1.24 eV, which makes the least direct gap 5.52 eV, as in HSE06. The band gap in HSE06 is 5.45 eV, and without phonons nothing is absorbed between the two.", "The transition across r²SCAN's least direct gap, at Γ, is forbidden or nearly so: its Kane energy 2|p|²/m is under 0.01 eV. The first transition at that point whose mean Kane energy is 1 eV or more lies 0.68 eV higher.", "Direct absorption that is under 1 per μm, but can still matter in a thick piece, begins at the least direct gap of 5.52 eV.", "Some polarisation reaches 1 per μm at 5.87 eV, and at 6.19 eV all of them do, a spread of 0.32 eV. The first polarisation lies at 45° from b and the last at 29° from c, 84° apart.", "Up to 13 eV, the mean ε₂, smoothed, has peaks of 1.8 at 7.5 eV, 2.0 at 8.4 eV and 3.1 at 11.8 eV.", "The onsets share the error of HSE06's gap. In our tests on crystals other than halides to which it gave 4 to 6 eV, HSE06 missed 14 measured band gaps by 0.4 eV on average, nearly always too narrow, and 28 edges of absorption by as much, either way."]}, "run_times": {"this_property": ["HSE06 single point with band energies (22 atoms, 18 k-points, bands at 6 k-points): 31 s on 16 vCPUs (AMD EPYC).", "r²SCAN single point with independent-particle optics, 2 runs (22 atoms, 72 k-points): 12 s (1 k-point for the optics, 38 empty bands) and 3.1 min (65 empty bands) on 16 vCPUs (AMD EPYC).", "Together these used 61 vCPU-minutes."]}}